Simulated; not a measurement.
{"formula": "TaCoZn2", "space_group": "P4mm", "property": "plasma frequency and Fermi velocity", "method": {"name": "r²SCAN", "program": "The DFT code and BoltzTraP2 26.3.1", "known_error": "In our tests on 28 metals, its plasma frequencies missed the measured ones by 13% in the median and were mostly too high, most of all in the magnets Fe and FeSn, at 1.7 and 2.6 times the measured."}, "notes": ["BoltzTraP2 interpolated the bands from 180 irreducible k-points. The sums over the Fermi surface are at 300 K, without spin–orbit coupling. The plasma frequency is Drude's, unscreened. All electrons are taken to have one mean free path λ, which isn't calculated. Correlations that make electrons heavier are left out.", "These are the figures of the magnetic order that is given, and can change much with that order.", "The remaining notes are on the crystal's structure and ground state.", "r²SCAN puts the magnetic metals Cr, Fe and Co too low in energy beside many of their compounds, so one that has been made can seem unstable, most of all where that element is among its competing phases.", "r²SCAN can give a metal moments that are too large, or that the real one lacks, and can choose the wrong order."], "values": {"plasma_frequency_eV": 4.59, "rms_fermi_velocity_1e5_m_per_s": 4.92, "resistivity_times_mean_free_path_1e-16_ohm_m2": 12.3, "lowest_plasma_frequency_eV": 3.99, "highest_plasma_frequency_eV": 4.87, "resistivity_times_mean_free_path_along_best_axis_1e-16_ohm_m2": 10.2, "resistivity_times_mean_free_path_along_worst_axis_1e-16_ohm_m2": 20.4}, "structure": {"cell": {"a": 2.861, "c": 6.867}, "sites": [["Ta", "1a", 0, 0, 0], ["Co", "1b", 0.5, 0.5, 0.2449], ["Zn", "1a", 0, 0, 0.4591], ["Zn", "1b", 0.5, 0.5, 0.7076]], "relaxed_in": "r²SCAN", "starting_structure": "a calculated one from the Alexandria database"}, "ground_state": {"method": "r²SCAN", "program": "dft", "energy_above_hull_meV_per_atom": 110, "magnetic_order": "antiferromagnetic"}, "notes_on_the_results": {"notes": ["The plasma frequency is 4.87 eV in the ab plane and 3.99 along c, with a root mean square of 4.59. On their own k-mesh, these sums have 0.47 states per eV and atom at the Fermi level.", "The resistivity times λ is 10.2 × 10⁻¹⁶ Ω m² in the ab plane and 20.4 along c, with a harmonic mean of 12.3."]}, "run_times": {"this_property": ["r²SCAN single point with band energies, 3 runs (8 atoms, 1,944 k-points, spin-polarised): from 21 s (bands at 75 k-points) to 42 s (bands at 320 k-points) on 16 vCPUs, summing to 95 s.", "BoltzTraP2, band interpolation and Boltzmann transport, 2 runs (8 atoms, 10 bands): 9 s (75 irreducible k-points) and 9 s (180 irreducible k-points) on 4 vCPUs (AMD EPYC).", "Together these used 27 vCPU-minutes."]}}